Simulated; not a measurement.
{"formula": "Li2O", "space_group": "Fm-3m", "property": "the band gap in LAK, TASK, mTASK or HLE17, semilocal stand-ins for a hybrid", "method": {"name": "a meta-GGA made for gaps, starting from the crystal as relaxed in r²SCAN", "program": "VASP 6.6.1", "settings": {"functional": "TASK"}, "run_in": "TASK", "in_general": "Each meta-GGA is self-consistent on the ground state's structure and magnetic order, without spin–orbit coupling. In our tests against measured gaps, mean errors for s–p semiconductors and wide-gap insulators were: TASK +0.1 and −0.5 eV, mTASK +0.4 and +0.5, LAK −0.2 and −2.4, HLE17 −0.3 and −1.7, and r²SCAN −0.6 and −2.5. All were low for oxides with empty d shells, and TASK averaged −0.7 in oxides and fluorides. VASP gives the levels, and our own scripts find the band edges. Any check in GPAW calls Libxc through a wrapper of our own for LAK and HLE17, and makes some of its PAW files afresh."}, "structure": {"cell": {"a": 4.573}, "sites": [["Li", "8c", 0.25, 0.25, 0.25], ["O", "4a", 0, 0, 0]], "relaxed_in": "r²SCAN", "starting_structure": "a measured one from the Crystallography Open Database"}, "values": {"band_gap_in_TASK_in_eV": 7.36, "excess_of_the_least_direct_gap_over_the_band_gap_in_TASK_in_eV": 0.41}, "notes_on_the_results": {"notes": ["Band gap in TASK, by VASP, on the structure that r²SCAN gave: 7.36 eV, indirect, from Γ to X. The least direct gap is 7.77 eV, at Γ.", "Band gap in r²SCAN itself, by our DFT code in the ground state: 5.77 eV, indirect, from Γ to X."]}, "run_times": {"this_calculation": ["VASP, TASK ground state and band-edge search (3 atoms, 7×7×7 k-mesh): 19 s on 16 vCPUs (AMD EPYC)."]}}